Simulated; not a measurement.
{"formula": "Ba9Sn3N2", "space_group": "P-3m1", "property": "Bader charges", "method": {"name": "r²SCAN, with Bader's analysis of the density", "program": "our DFT code", "known_error": "In our tests on over 100 crystals, our DFT code's and VASP's mean charges of an element differed by 0.01 e in the median, and by about 0.3 e at most, in perchlorates, where our DFT code's match a calculation with all the electrons."}, "notes": ["Sites are numbered by element in the order of the structure's list, and are given only where an element's atoms differ by 0.05 e or more.", "A Bader charge is not an oxidation state: in a salt it's usually smaller, and in an alloy it also counts how the atoms share the space.", "Our own script averages the atoms' charges, and gives any maximum of the density on a bond between two like atoms of a non-metal or metalloid to those atoms.", "Electrons between the atoms, as in an electride, count as an atom's unless the density has a maximum there.", "The values leave out spin–orbit coupling."], "caution": "The crystal's structure or ground state is in some doubt; see the notes after the results.", "structure": {"cell": {"a": 7.828, "c": 9.646}, "sites": [["Ba", "3e", 0.5, 0, 0], ["Ba", "6i", 0.1748, 0.8252, 0.3229], ["Sn", "1a", 0, 0, 0], ["Sn", "2d", "1/3", "2/3", 0.665], ["N", "2d", "1/3", "2/3", 0.1831]], "relaxed_in": "r²SCAN", "starting_structure": "a calculated one from the Alexandria database"}, "values": {"mean_charges_e": {"Ba": 1.12, "Sn": -2.18, "N": -1.78}, "charges_of_unlike_sites_e": {"Ba1": 1.2, "Ba2": 1.08}, "mean_basin_volumes_Å3": {"Ba": 32.0, "Sn": 62.6, "N": 18.0}}, "ground_state": {"method": "r²SCAN", "program": "our DFT code", "energy_above_hull_meV_per_atom": 0, "magnetic_order": "none"}, "notes_on_the_results": {"notes": ["The remaining notes are on the crystal's structure and ground state.", "The ground state's bands, in r²SCAN, touch or overlap only slightly, and that functional can close a real gap."]}, "run_times": {"this_property": ["Our DFT code, r²SCAN single point with Bader charges (14 atoms, 240 k-points): 13 s on 16 vCPUs (AMD EPYC)."]}}